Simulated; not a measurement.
{"formula": "Pd8AuSb2", "space_group": "C2/m", "property": "Mössbauer parameters", "of": {"nucleus": "197Au"}, "method": {"name": "r²SCAN", "program": "dft", "known_error": "Those of linear gold(I) were 11 to 38% too small, and those of square-planar gold(III) up to 1.9 mm/s off, most of all where the measured one is near zero."}, "notes": ["Spin–orbit coupling is left out, which can move the gradients at and beside Au and Sb. In our tests it moved some heavy elements' by next to nothing, and Bi's in Bi₂Se₃ by over half."], "structure": {"cell": {"a": 14.632, "b": 4.067, "c": 6.518, "beta": 111.1}, "sites": [["Pd", "4i", 0.0909, 0, 0.4597], ["Pd", "4i", 0.1742, 0, 0.9234], ["Pd", "4i", 0.3454, 0, 0.7749], ["Pd", "4i", 0.4641, 0, 0.2625], ["Au", "2a", 0, 0, 0], ["Sb", "4i", 0.2967, 0, 0.3293]], "relaxed_in": "r²SCAN", "starting_structure": "a calculated one from the Alexandria database"}, "values": {"sites": {"Au": {"isomer_shift_mm_per_s": null, "quadrupole_splitting_mm_per_s": -0.75, "Vzz_1e21_V_per_m2": -6.98, "asymmetry": 0.21, "Vzz_axis": "at 45° to its shortest bond (to Pd)"}}}, "ground_state": {"method": "r²SCAN", "program": "dft", "energy_above_hull_meV_per_atom": 39, "magnetic_order": "none"}, "notes_on_the_results": {"notes": ["The parameters are for atoms at rest. Velocities are for the γ ray of 77.3 keV. The splitting has the sign of eQVzz, for the ground level's tabulated quadrupole moment Q of +547 mb (Stone, IAEA, INDC(NDS)-0833, 2021).", "At Au the isomer shift comes out as +1.10 mm/s.", "By Löwdin's projections in the DFT code, Au's d orbitals hold 9.72 electrons, and dxy + dx²−y² − (dxz + dyz)/2 − dz² is +0.02, with z along the axis of Vzz. These counts move charge from anions to cations, so they compare only between sites with like neighbours, and to about 0.03 electron. A positive imbalance makes Vzz more positive, but uneven p orbitals, which aren't counted, often outweigh it.", "The isomer shift is against a source in Pt, from the density at the nucleus by a straight line that is fitted to the measured shifts of 12 sites. It misses those by nearly a fifth of their range, so the shift isn't given as a value."]}, "run_times": {"this_property": ["r²SCAN single point with electric field gradients (11 atoms, 1,080 k-points): 89 s on 16 vCPUs (Intel Xeon).", "r²SCAN single point with electric field gradients on a coarser k-mesh as a check (11 atoms, 512 k-points): 98 s on 4 vCPUs (Intel Xeon).", "r²SCAN single point (11 atoms, 512 k-points): 27 s on 16 vCPUs (AMD EPYC).", "Together these used 37 vCPU-minutes."]}}